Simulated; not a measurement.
{"formula": "NpS2I2", "space_group": "C2/m", "property": "one free layer's structure and bands, and the energy to peel it off the crystal", "method": {"name": "r²SCAN+rVV10, with HSE06 for the gap that is marked so", "program": "dft", "known_error": "Layers with moments or a Hubbard U are all but untested against measurement, and in our tests of r²SCAN+rVV10 on others its exfoliation energies lay within the wide scatter of measurements for three crystals and 35% under the one measurement for a fourth, the gaps of 11 monolayers were on average a fifth narrower than tunnelling spectra give on a substrate (which itself narrows them), and the ionisation energies of three dichalcogenides were within 0.15 eV of the usual values on a substrate, so that with the narrow gaps their affinities came out 0.4 to 0.6 eV too large, while wide-gap BN's ionisation energy was 1.5 eV too small. Those tests were all without HSE06."}, "notes": ["The gap is called direct or indirect in the zone of the layer's magnetic cell.", "Here k is in the reciprocal vectors of the layer's cell.", "The f electrons may fill other orbitals in each run in HSE06 or with spin–orbit coupling, which isn't checked, so those gaps are less sure.", "The layer's other figures leave out spin–orbit coupling.", "The free layer keeps the order of spins that it has within the crystal, and no other was tried.", "The crystal's spins or orbitals distort it. The bulk structure given here averages that out, but the layer keeps it, and its strain and contacts are counted from the distorted crystal.", "The shortest contact between the crystal's layers is S–I.", "The layer was relaxed with about 14 Å of vacuum between its images, keeping its symmetry, and wasn't tested for distortions or unstable vibrations. Its cell is converged to about 0.3% by its stress, with any steps made between relaxations in fixed cells.", "The space group and the ground state are the bulk crystal's, as are the sizes of the errors in the later notes, though their warnings about the method hold for the layer too.", "The remaining notes are on the crystal's structure and ground state.", "A partly filled 5f shell has several states in r²SCAN, and a calculation can end in one that is up to 0.1 eV per atom above the lowest, with another gap and another ranking of the magnetic orders.", "The ground state's moments on neptunium are the spins alone, without the orbital moments that spin–orbit coupling brings. The real moments on neptunium, and their order, may be quite different, or they may vanish.", "r²SCAN puts the filled 5f levels of neptunium too high and the empty ones too low, so the real gap may be much wider than r²SCAN's, as it was by 1.5 to 2 eV in our tests of three dioxides.", "With spin–orbit coupling a gap in r²SCAN+rVV10 is usually too narrow, so it needn't be nearer the real one than the gap without.", "r²SCAN+rVV10 can choose the wrong magnetic order, or give one to a crystal that really has none."], "caution": "Some of these results are doubtful; see the notes after them.", "values": {"exfoliation_energy_meV_per_Å2": 11.4, "exfoliation_energy_meV_per_atom": 56, "exfoliation_energy_from_a_better_stacking_meV_per_Å2": 12.5, "layer_band_gap_eV": 0.99, "layer_gap_is_direct": null, "layer_least_direct_gap_eV": 1.01, "layer_least_direct_gap_at": "a point near k = (0.03, −0.28)", "layer_band_gap_hse06_eV": 2.16, "layer_band_gap_with_spin_orbit_eV": 0.88, "layer_ionisation_energy_eV": 6.26, "layer_electron_affinity_eV": 5.27, "layer_magnetic_order": "antiferromagnetic", "layer_thickness_between_outermost_nuclei_Å": 4.06, "layer_strain_when_freed_percent": {"least": -0.2, "greatest": 0.2}, "layer_spacing_in_the_crystal_Å": 6.99, "shortest_contact_between_layers_Å": 4.0}, "structure": {"free_layer": {"layer_group_in_its_standard_setting": "p-1", "cell": {"a": 7.528, "b": 13.097, "gamma": 90.83}, "columns": ["element", "x", "y", "height_Å", "moment_within_its_sphere_μB"], "atoms": [["Np", 0.2852, 0.429, -0.002, -3.02], ["Np", 0.7852, 0.929, -0.002, 3.02], ["Np", 0.2148, 0.071, 0.002, -3.02], ["Np", 0.7148, 0.571, 0.002, 3.02], ["S", 0.0045, 0.993, -2.029, 0.0], ["S", 0.5045, 0.493, -2.029, 0.0], ["S", 0.1205, 0.8816, -0.905, 0.01], ["S", 0.6205, 0.3816, -0.905, -0.01], ["S", 0.3795, 0.6184, 0.905, 0.01], ["S", 0.8795, 0.1184, 0.905, -0.01], ["S", 0.4955, 0.507, 2.029, 0.0], ["S", 0.9955, 0.0069, 2.029, 0.0], ["I", 0.1156, 0.2609, -1.79, 0.03], ["I", 0.6156, 0.7609, -1.79, -0.03], ["I", 0.0535, 0.5749, -1.776, 0.0], ["I", 0.5535, 0.075, -1.776, 0.0], ["I", 0.4465, 0.9251, 1.776, 0.0], ["I", 0.9465, 0.425, 1.776, 0.0], ["I", 0.3844, 0.2391, 1.79, 0.03], ["I", 0.8844, 0.7391, 1.79, -0.03]], "relaxed_in": "r²SCAN+rVV10"}, "bulk_crystal": {"cell": {"a": 7.586, "b": 12.998, "c": 7.496, "beta": 111.23}, "sites": [["Np", "4g", 0, 0.1422, 0], ["S", "4i", 0.1098, 0, 0.2914], ["S", "4i", 0.2853, 0, 0.1381], ["I", "8j", 0.2488, 0.1854, 0.7502]], "relaxed_in": "r²SCAN+rVV10", "starting_structure": "a calculated one from the Alexandria database"}}, "ground_state": {"method": "r²SCAN+rVV10", "program": "dft", "energy_above_hull_meV_per_atom": 11, "magnetic_order": "antiferromagnetic"}, "notes_on_the_results": {"notes": ["By an estimate from runs of rigid layers, the crystal would gain 1.1 meV/Å² by sliding its layers to another stacking.", "The layer's gap comes out indirect, with its valence top at Γ and its conduction bottom at k = (0.5, −0.5), but by under 0.1 eV, too little for the method to settle.", "In HSE06, by the DFT code, at the same positions and without spin–orbit coupling, the layer's gap is 2.16 eV. The crystal's gap in HSE06 is 2.03 eV.", "In the DFT code's r²SCAN+rVV10, the layer's gap is 0.88 eV with spin–orbit coupling and 0.99 eV without. The run with the coupling was started with the spins along the layer's normal.", "The cell given is the layer's magnetic one, with 2 times the area of its chemical cell.", "Another pattern of opposed spins may be lower in the crystal.", "The layer keeps about the crystal's gap, which suggests that its f electrons fill the same orbitals. If they don't, the exfoliation energy may be far off.", "The remaining notes are on the crystal's structure and ground state.", "In its magnetic order, a distortion shifts atoms by up to 0.02 Å, which is averaged out in the structure that is given."]}, "run_times": {"this_property": ["r²SCAN+rVV10 single point, 12 runs (20 atoms, spin-polarised): from 3.7 min (12 k-points, cell with vacuum) to 6.4 min (72 k-points) on 16 vCPUs, summing to 61 min.", "r²SCAN+rVV10 relaxation in a fixed cell, 5 runs (20 atoms, 12 k-points, spin-polarised, cell with vacuum): from 6.2 min (4 steps) to 12 min (6 steps) on 16 vCPUs (AMD EPYC), summing to 47 min.", "r²SCAN+rVV10 single point with band energies, 5 runs (20 atoms, spin-polarised, cell with vacuum): from 3.5 min (8 k-points, bands at 13 k-points) to 8.8 min (12 k-points, bands at 62 k-points) on 16 vCPUs (AMD EPYC), summing to 29 min.", "HSE06 single point with band energies, 4 runs (20 atoms, spin-polarised): from 20 min (12 k-points, bands at 3 k-points) to 73 min (4 k-points, bands at 2 k-points, cell with vacuum) on 32 vCPUs, summing to 2.6 h.", "PBEsol+U single point, with its SCF unconverged (20 atoms, 2 k-points, spin-polarised, cell with vacuum): 2.4 min on 4 vCPUs (AMD EPYC).", "PBEsol+U single point, 4 runs (20 atoms, spin-polarised): from 45 s (4 k-points) to 6.8 min (2 k-points, cell with vacuum) on 4 vCPUs, summing to 10 min.", "PBEsol+U search for the lowest filling of the orbitals, 2 runs (20 atoms, spin-polarised, light settings): 1.8 min (4 k-points) and 8.5 min (2 k-points, cell with vacuum) on 4 vCPUs (AMD EPYC).", "r²SCAN+rVV10+SOC single point with band energies, 2 runs (20 atoms, 8 k-points, cell with vacuum): 29 min (bands at 13 k-points) and 74 min (with a search for the band edges over many further k-points) on 16 vCPUs.", "Together these used 149 vCPU-hours."]}}